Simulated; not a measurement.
{"formula": "Zr4Rh3Cu", "space_group": "Pmmm", "property": "orbital make-up of the electronic states", "method": {"name": "r²SCAN, with Löwdin's projections of the states", "program": "our DFT code", "known_error": "In our tests on 61 crystals, our DFT code and VASP agreed within 0.05 eV on a centre and 1 point on a share nine times in ten, but another choice of orbitals often changes a share by 10 to 60% of itself, and typically moves a centre by 0.1 eV, or by 0.3 for an early metal's d and 0.7 for a metal's p."}, "notes": ["Our DFT code projects the states on free atoms' orbitals, made orthogonal by Löwdin's method, and our own script averages over energy, so counts and shares are approximate.", "A shell's centre is the mean energy of the middle 80% of its filled states, over all its element's atoms, and its marks are the means around their 10% and 90% points. Its count includes its share of the bonds, so a formally empty shell has one too.", "Energies are from the Fermi level, and states are counted down to −12 eV, or −17 for Zr 4d. A shell may have gaps between its marks, so its centre is a mean and needn't be a level. Weight in a distant band can pull a mark far out, and the centre too.", "Densities of states are of both spins, and are converged to about 5%, except beside narrow peaks and in dips. Those at the Fermi level are averaged over about 0.1 eV, so beside a steep edge they take in its tail.", "The rest of the states lies in shells that aren't named, such as most elements' outer s, or in no orbital, as between the atoms. Most metals' empty p shells aren't projected on, so their neighbours' counts and shares take in part of that weight."], "values": {"filled_shells": {"Zr 4d": {"electrons_per_atom": 3.0, "centre_eV": -2.77, "lower_mark_eV": -4.7, "upper_mark_eV": -0.4}, "Rh 4d": {"electrons_per_atom": 8.3, "centre_eV": -3.27, "lower_mark_eV": -4.5, "upper_mark_eV": -1.7}, "Cu 3d": {"electrons_per_atom": 9.7, "centre_eV": -3.43, "lower_mark_eV": -4.1, "upper_mark_eV": -2.4}}, "states_at_the_fermi_level_per_eV_per_atom": 0.74, "mean_states_per_eV_per_atom_in_ranges_from_the_fermi_level": {"−1.5 to 0 eV": 0.58, "−0.3 to 0 eV": 0.68, "0 to 0.3 eV": 0.85, "0 to 1.5 eV": 1.17}, "shares_at_the_fermi_level_percent": {"Zr 4d": 56, "Rh 4d": 28, "Cu 3d": 2, "the rest": 14}, "states_at_the_fermi_level_per_eV_per_atom_of_its_element": {"Zr 4d": 0.84, "Rh 4d": 0.56, "Cu 3d": 0.099}}, "structure": {"cell": {"a": 3.319, "b": 4.58, "c": 9.241}, "sites": [["Zr", "1a", 0, 0, 0], ["Zr", "1c", 0, 0, 0.5], ["Zr", "2r", 0, 0.5, 0.2529], ["Rh", "1f", 0.5, 0.5, 0], ["Rh", "2s", 0.5, 0, 0.246], ["Cu", "1h", 0.5, 0.5, 0.5]], "relaxed_in": "r²SCAN", "starting_structure": "a calculated one from the Alexandria database"}, "ground_state": {"method": "r²SCAN", "program": "our DFT code", "energy_above_hull_meV_per_atom": 60, "magnetic_order": "none"}, "notes_on_the_results": {"notes": ["Within 1.5 eV of the Fermi level the density of states, per eV and atom and averaged over about 0.1 eV, is highest (1.43) at +1.20 eV. Within 1.5 eV of the Fermi level it is lowest (0.40) at −1.45 eV."]}, "run_times": {"this_property": ["Our DFT code, r²SCAN single point with density of states (8 atoms, 352 k-points, 1,960-point k-mesh for the density of states): 29 s on 16 vCPUs (AMD EPYC)."]}}